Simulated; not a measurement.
{"formula": "LuY7O12", "space_group": "I2_12_12_1", "property": "electronic permittivity and Born charges", "method": {"name": "HSE06 perturbation theory, with the ions held, on the structure from r²SCAN", "program": "dft", "known_error": "In our tests of HSE06 on 19 crystals without moments, the electronic permittivity was typically 2% from the measured one, and at worst 35% too low."}, "notes": ["The indices and the reflectance, at normal incidence, hold well below the gap and above the vibrations, and the polarisability is by Clausius and Mossotti's relation. A single permittivity is a mean over directions, and the single index and the reflectance follow from the mean electronic permittivity. The principal indices are listed lowest first, and the birefringence is their spread.", "Tensors have x along a and y in the plane of a and b, and a Born tensor is that of the atom at its site's listed position, with a row for each direction of the field. An element's sites are numbered in the structure's order.", "The structure's stability wasn't tested in HSE06.", "The remaining notes are on the crystal's structure and ground state.", "The gap in r²SCAN is typically 20 to 30% too narrow, by our tests."], "values": {"electronic_permittivity": 3.52, "refractive_index": 1.88, "principal_refractive_indices": [1.875, 1.875, 1.876], "birefringence": 0.001, "reflectance_below_the_gap": 0.093, "electronic_polarisability_Å3_per_formula_unit": 32.2, "electronic_permittivity_tensor": [[3.52, 0, 0], [0, 3.52, 0], [0, 0, 3.52]], "born_charges_e": [{"site": "Lu", "mean": 3.5, "tensor": [[3.34, 0, 0], [0, 3.75, 0.37], [0, 0.32, 3.41]]}, {"site": "Y1", "mean": 3.6, "tensor": [[3.48, 0, 0], [0, 3.8, -0.38], [0, -0.33, 3.52]]}, {"site": "Y2", "mean": 3.6, "tensor": [[3.52, 0, -0.35], [0, 3.44, 0], [-0.39, 0, 3.84]]}, {"site": "Y3", "mean": 3.6, "tensor": [[3.52, 0, 0.32], [0, 3.46, 0], [0.37, 0, 3.82]]}, {"site": "Y4", "mean": 3.59, "tensor": [[3.8, 0.36, 0], [0.31, 3.52, 0], [0, 0, 3.46]]}, {"site": "Y5", "mean": 3.6, "tensor": [[3.78, -0.37, 0], [-0.32, 3.54, 0], [0, 0, 3.47]]}, {"site": "Y6", "mean": 3.73, "tensor": [[3.73, 0.41, -0.45], [0.46, 3.74, 0.39], [-0.41, 0.43, 3.7]]}, {"site": "O1", "mean": -2.4, "tensor": [[-2.23, 0.04, -0.23], [0.01, -2.33, 0.25], [-0.14, 0.2, -2.64]]}, {"site": "O2", "mean": -2.42, "tensor": [[-2.28, -0.05, -0.25], [-0.02, -2.31, -0.2], [-0.16, -0.17, -2.66]]}, {"site": "O3", "mean": -2.4, "tensor": [[-2.64, 0.17, -0.18], [0.27, -2.26, 0.08], [-0.23, 0.05, -2.29]]}, {"site": "O4", "mean": -2.42, "tensor": [[-2.66, -0.17, -0.18], [-0.25, -2.27, -0.05], [-0.22, -0.02, -2.32]]}, {"site": "O5", "mean": -2.42, "tensor": [[-2.32, 0.2, -0.03], [0.17, -2.66, 0.17], [-0.06, 0.26, -2.28]]}, {"site": "O6", "mean": -2.42, "tensor": [[-2.33, -0.22, -0.02], [-0.18, -2.66, -0.16], [-0.05, -0.25, -2.28]]}]}, "structure": {"cell": {"a": 10.577, "b": 10.575, "c": 10.584}, "sites": [["Lu", "4a", 0.033, 0, 0.25], ["Y", "4a", 0.5325, 0, 0.25], ["Y", "4b", 0.25, 0.0313, 0], ["Y", "4b", 0.25, 0.5325, 0], ["Y", "4c", 0, 0.25, 0.4664], ["Y", "4c", 0, 0.25, 0.9685], ["Y", "8d", 0.2485, 0.2502, 0.2491], ["O", "8d", 0.1069, 0.1487, 0.1215], ["O", "8d", 0.1101, 0.3478, 0.6199], ["O", "8d", 0.1181, 0.3929, 0.3466], ["O", "8d", 0.1205, 0.1093, 0.8487], ["O", "8d", 0.1512, 0.1199, 0.3894], ["O", "8d", 0.1518, 0.3796, 0.8912]], "relaxed_in": "r²SCAN", "starting_structure": "a guess, made by putting other elements into another crystal's structure, and relaxing or resizing it with learned potentials"}, "ground_state": {"method": "r²SCAN", "program": "dft", "energy_above_hull_meV_per_atom": 1, "magnetic_order": "none"}, "run_times": {"this_property": ["HSE06 single point (40 atoms, 4 k-points): 38 s on 16 vCPUs (AMD EPYC).", "HSE06 DFPT permittivity and Born charges with their ground state (40 atoms, 4 k-points): 13 min on 16 vCPUs (AMD EPYC).", "Together these used 3.5 vCPU-hours."]}}